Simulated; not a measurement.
{"formula": "CmH2Cl", "space_group": "P-3m1", "property": "electric field gradients and quadrupole couplings", "method": {"name": "r²SCAN+rVV10", "program": "dft", "known_error": "In our tests on 74 crystals, none a known magnet or with a U, 83 quadrupole couplings lay typically 10% from the measured ones, but small ones can be far off, and in four salts with nearly degenerate d orbitals Fe's Mössbauer splittings were mostly 1.6 to 3 times too large."}, "notes": ["The gradients are for atoms at rest. Vzz is the tensor's principal value of largest size. A coupling is the size of eQVzz/h, for the isotope's tabulated quadrupole moment Q (Stone, IAEA, INDC(NDS)-0833, 2021). A site's number counts its element's sites in the structure's order.", "Spin–orbit coupling is left out, which can move the gradients at and beside Cm. In our tests it moved some heavy elements' by next to nothing, and Bi's in Bi₂Se₃ by over half.", "The gradients are those of the magnetic state, whose order, uneven filling of the orbitals or slight distortion can give a site a gradient or an asymmetry that the structure's symmetry forbids. Where it makes a site's atoms differ, the largest is given. An NQR line leaves out the hyperfine field of that order, which would split it.", "Our tests had no ²H.", "The remaining notes are on the crystal's structure and ground state.", "Nearly all the compounds of Cm from which the hull is built are copies of like elements' compounds, so a missing competing phase is likelier than usual.", "The gap in r²SCAN+rVV10 is typically 20 to 30% too narrow, by our tests.", "r²SCAN+rVV10 can choose the wrong magnetic order, or give one to a crystal that really has none."], "values": {"sites": {"Cm": {"Vzz_1e21_V_per_m2": null}, "H1": {"Vzz_1e21_V_per_m2": -0.53, "asymmetry": 0.02, "isotope": "2H", "quadrupole_coupling_size_MHz": 0.037, "highest_NQR_line_MHz": 0.028}, "H2": {"Vzz_1e21_V_per_m2": 0.22, "asymmetry": 0.01, "isotope": "2H", "quadrupole_coupling_size_MHz": 0.015, "highest_NQR_line_MHz": 0.012}, "Cl": {"Vzz_1e21_V_per_m2": -0.195, "asymmetry": 0.31, "Vzz_axis": "towards a neighbouring H", "isotope": "35Cl", "quadrupole_coupling_size_MHz": 0.385, "highest_NQR_line_MHz": 0.196}}}, "structure": {"cell": {"a": 3.795, "c": 9.836}, "sites": [["Cm", "2d", "1/3", "2/3", 0.1675], ["H", "2c", 0, 0, 0.1434], ["H", "2d", "1/3", "2/3", 0.9377], ["Cl", "2d", "1/3", "2/3", 0.65]], "relaxed_in": "r²SCAN+rVV10", "starting_structure": "a guess, made by putting other elements into another crystal's structure, with its cell estimated from like compounds, by learned potentials and a fit to DFT's volumes"}, "ground_state": {"method": "r²SCAN+rVV10", "program": "dft", "energy_above_hull_meV_per_atom": 0, "magnetic_order": "antiferromagnetic"}, "notes_on_the_results": {"notes": ["In 10²¹ V/m², Vzz comes out as +16.7 (asymmetry 0.02) at Cm. That isn't given as a value, since the f shell may be partly filled, and this calculation can't be relied on for which of its orbitals are filled.", "By Löwdin's projections, Cl's p orbital along the axis of Vzz holds 1.79 electrons, and the two across it 1.78 each on average. These counts move charge from anions to cations, so they compare only between sites with like neighbours, and to about 0.03 electron. In our tests an imbalance of under 0.2 electron followed the gradient poorly."]}, "run_times": {"this_property": ["r²SCAN+rVV10 single point with electric field gradients (16 atoms, 200 k-points, spin-polarised): 23 s on 16 vCPUs (Intel Xeon).", "r²SCAN+rVV10 single point (16 atoms, 200 k-points, spin-polarised): 24 s on 16 vCPUs (Intel Xeon).", "Together these used 13 vCPU-minutes."]}}